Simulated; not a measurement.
{"formula": "SrLaNi4Si2", "space_group": "P-6m2", "property": "Bader charges", "method": {"name": "r²SCAN, with Bader's analysis of the density", "program": "our DFT code", "known_error": "In our tests on over 100 crystals, our DFT code's and VASP's mean charges of an element differed by 0.01 e in the median, and by about 0.3 e at most, in perchlorates, where our DFT code's match a calculation with all the electrons."}, "notes": ["A Bader charge is not an oxidation state: in a salt it's usually smaller, and in an alloy it also counts how the atoms share the space.", "Our own script averages the atoms' charges, and gives any maximum of the density on a bond between two like atoms of a non-metal or metalloid to those atoms.", "Electrons between the atoms, as in an electride, count as an atom's unless the density has a maximum there."], "values": {"mean_charges_e": {"Sr": 1.34, "La": 1.45, "Ni": -0.6, "Si": -0.2}, "mean_basin_volumes_Å3": {"Sr": 19.9, "La": 22.6, "Ni": 16.0, "Si": 18.4}}, "structure": {"cell": {"a": 4.013, "c": 10.254}, "sites": [["Sr", "1a", 0, 0, 0], ["La", "1d", "1/3", "2/3", 0.5], ["Ni", "2g", 0, 0, 0.2947], ["Ni", "2h", "1/3", "2/3", 0.2191], ["Si", "2i", "2/3", "1/3", 0.2549]], "relaxed_in": "r²SCAN", "starting_structure": "a calculated one from the Open Quantum Materials Database"}, "ground_state": {"method": "r²SCAN", "program": "our DFT code", "energy_above_hull_meV_per_atom": 15, "magnetic_order": "none"}, "run_times": {"this_property": ["Our DFT code, r²SCAN single point with Bader charges (8 atoms, 720 k-points): 37 s on 4 vCPUs (AMD EPYC)."]}}